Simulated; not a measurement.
{"material": "amorphous W₇₆Al₁₈Nb₆", "nominal_atomic_percent": {"Al": 18.0, "Nb": 6.0, "W": 76.0}, "how_its_cells_were_made": "The learned potential PET-MAD-S 1.6 cooled 6 melts of about 100 atoms (starting temperature 3200 to 3700 K) at 37 to 110 K/ps, with its pressure corrected to DFT's, to 45% of their starting temperature, and then to 300 K in a few ps. VASP, in r²SCAN at one k-point, without spin, then relaxed each glass's atoms and volume at 0 K. So fast a quench leaves more disorder than a real glass has, and the composition may really crystallise or unmix.", "cell": "Number 3 of 6. One cell's values scatter about the glass's.", "atoms_in_the_cell": {"Al": 18, "Nb": 6, "W": 76}, "structure": {"method": "A learned potential's quench, relaxed in r²SCAN by VASP.", "cubic_cell_side_angstrom": 11.783, "positions_angstrom": {"Al": [[9.89, 4.37, 9.39], [10.37, 10.35, 5.5], [1.81, 1.37, 8.55], [0.16, 8.12, 5.87], [2.01, 4.84, 2.33], [9.79, 7.42, 0.94], [9.5, 11.34, 8.78], [5.98, 3.74, 11.56], [1.59, 7.07, 0.64], [7.84, 1.44, 3.68], [10.21, 2.0, 5.16], [2.09, 5.87, 9.28], [9.78, 3.07, 2.51], [6.97, 0.18, 8.65], [9.4, 8.47, 7.35], [3.88, 6.81, 2.8], [6.33, 6.07, 1.28], [2.67, 8.28, 4.82]], "Nb": [[0.46, 6.91, 3.42], [6.36, 4.69, 6.52], [3.11, 1.14, 5.94], [8.6, 4.86, 0.15], [6.07, 6.73, 10.32], [10.4, 0.03, 2.91]], "W": [[1.27, 5.55, 6.47], [5.02, 8.89, 8.42], [4.94, 8.52, 0.93], [8.39, 2.54, 7.61], [0.75, 0.92, 4.29], [7.68, 7.7, 5.13], [0.95, 8.27, 10.01], [3.85, 5.48, 0.19], [0.69, 2.7, 6.54], [7.54, 9.32, 9.19], [2.28, 3.6, 4.59], [4.13, 11.33, 1.56], [2.36, 7.87, 7.49], [0.42, 11.24, 10.14], [3.47, 3.25, 9.99], [8.27, 2.21, 10.23], [0.62, 2.49, 2.02], [3.69, 5.59, 5.32], [8.17, 1.58, 0.97], [3.61, 7.71, 10.29], [11.28, 5.22, 1.61], [6.18, 5.87, 4.0], [2.5, 9.73, 11.55], [8.94, 6.9, 9.74], [5.56, 0.0, 4.26], [2.73, 10.2, 8.85], [3.07, 0.43, 10.8], [5.07, 7.58, 6.05], [5.25, 10.26, 10.7], [4.36, 0.65, 8.53], [10.4, 4.19, 6.84], [10.15, 9.17, 10.39], [3.42, 2.52, 0.71], [7.41, 4.76, 9.11], [3.47, 3.51, 7.29], [6.66, 10.86, 1.6], [3.21, 1.7, 3.12], [11.29, 6.1, 10.82], [9.09, 5.81, 3.14], [0.55, 9.9, 3.63], [8.0, 11.22, 11.01], [7.48, 8.5, 11.7], [5.83, 2.78, 8.81], [2.95, 10.94, 3.99], [1.49, 4.44, 11.59], [11.33, 0.44, 7.1], [5.16, 3.0, 4.64], [11.66, 9.69, 8.07], [1.41, 11.73, 1.44], [5.25, 9.17, 3.76], [7.99, 10.34, 4.04], [11.43, 4.28, 4.24], [1.44, 10.42, 6.15], [0.68, 3.88, 8.99], [11.28, 6.61, 8.19], [5.91, 1.39, 6.49], [10.03, 6.39, 5.54], [7.23, 3.8, 2.51], [6.83, 9.96, 6.51], [10.02, 8.59, 3.5], [9.19, 10.06, 1.35], [4.57, 4.28, 2.48], [4.17, 10.24, 6.29], [8.38, 0.3, 6.0], [5.72, 1.72, 2.01], [7.14, 7.15, 7.7], [1.0, 1.91, 11.12], [5.67, 1.09, 11.11], [2.65, 9.0, 2.24], [7.48, 8.12, 2.53], [10.69, 3.25, 11.6], [11.74, 9.47, 0.94], [10.45, 0.38, 11.77], [10.87, 1.88, 9.15], [4.55, 5.84, 8.21], [8.42, 3.93, 4.97]]}}, "density": {"method": "The volume that VASP's r²SCAN gave after the learned potential's quench.", "known_error": "Against 31 measured amorphous metals it was 3% high on average, and its root-mean-square error in a change was 9%.", "g_per_cm3": 15.2}, "resistivity": {"method": "Calculated by the Kubo–Greenwood formula, in r²SCAN without spin, by our plane-wave PAW DFT code, at 500 eV on a shifted 3×3×3 mesh. The formula's delta function is broadened to a half-width of 0.1 eV at 1/e of its height. The conductivity is averaged over the axes. The structure is VASP's relaxed one, with no thermal motion, so the temperature enters only by the Fermi function. Spin–orbit coupling, localisation beyond the cell, and a real sample's impurities, voids and surfaces are left out.", "known_error": "It narrowly missed our bar on 93 measured amorphous metals with under 40% of Mn, Fe and Co. It was about 10% low on average, and the root-mean-square error of the logarithm was 26% (32% among films), against 53% for one constant. By a split made afterwards, the 71 that are based on transition metals give 21% against 28%, with 83% of clearly different pairs in the right order, where our bar is 85%. All ten that measure over 300 µΩ cm came out at 0.4 to 0.7 of that. Only one of the 93 held nitrogen, and none was a boride or phosphide of an early transition metal.", "cautions": ["Some of these results are doubtful; see the notes after them."], "at_300_k_microohm_cm": 160.0, "at_other_broadenings_microohm_cm": {"0.05 eV": 150.0, "0.2 eV": 155.0, "0.4 eV": 148.0}, "notes_on_the_results": {"cautions": ["In this cell, Bragg reflections are stronger than in most of our glasses, and such partial order can lower the resistivity.", "In this cell, the program found no broadening at which the conductivity is level at 300 K.", "Among the checked alloys that were calculated at 100 to 200 µΩ cm, one constant did as well as this method (22%), so a small difference from another such alloy may not be real."]}}, "density_of_states": {"method": "Our sums over the same levels, in r²SCAN without spin, by our plane-wave PAW DFT code, each broadened by exp(−x²/s²) with s = 0.15 eV, and counting both spins.", "known_error": "It wasn't checked against measurements. A measured Sommerfeld coefficient is larger than the bare one, by the electrons' coupling to vibrations and spins.", "at_the_fermi_level_per_ev_and_atom": 0.61}, "run_times": ["r²SCAN ground state and Kubo–Greenwood sums in our DFT code (100 atoms): 236 s on 16 vCPUs (AMD EPYC)."]}